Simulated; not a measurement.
{"material": "amorphous SiO₂/largely crystalline HfO₂ with an oxide layer of 75% Mo and 25% Pa", "family": "dipole layers between amorphous silica and largely crystalline hafnia", "design": {"dopant": "Pa", "codopant": "Mo", "share": 75}, "added_cations_1e14_per_cm2": {"Mo": 5.44, "Pa": 1.81}, "method": "Learned potentials made this structure. NEP89 quenched the two films, and PET-MAD relaxed them, and then, with every mass set to 25 u, melted the middle of the stack at 5000 K, held it at 3200 K for 4.5 ps, cooled it to 1400 K in 9 ps and then to 100 K, and relaxed it. r²SCAN at 500 eV (PAW, Γ point, dipole correction) then relaxed it for up to 12 steps, towards 0.12 eV/Å. Atoms tagged 0 stayed where the potentials put them, and those tagged 2 moved as one body. The undoped stacks' and crystalline oxides' values were calculated beforehand in the DFT code, with the same PAW files. A threshold shift is the vacuum step of a blank, which is the same stack with a layer of HfO₂, less this stack's.", "check_against_measurements": "This method missed its check: for six elements, differences between mean shifts were 0.32 V off, where 0.25 was allowed and predicting no change gives 0.44. That supports a large change's direction, and not its size. The other quantities are unchecked. No measured shift was compared for Mo. No measured shift was compared for Pa.", "limits": "There is no silicon channel, gate metal or fixed charge, and the layer was put at the interface by hand. The potentials have no explicit long-range electrostatics. PET-MAD's energies favour large dipoles more than r²SCAN's do, so it probably exaggerates differences between layers. The slab's free faces can set its gap. The melt's height is fixed by an assumed volume for each oxide, which the added thickness mostly repeats.", "note": "This is one small glass. Its step scatters from glass to glass by 0.6 to 1.2 V, depending on the layer, so only the mean of many is a prediction. A state's shares are as the DFT code divides it among the atoms, and another division would give other shares.", "zero_of_the_shifts": "The blank only adds HfO₂ to HfO₂, which should shift nothing, yet its vacuum step lies 0.26 ± 0.05 V from that of the stack with no layer, for an unknown cause. So the zero of these shifts is unsure by about that much, and those from the blank were mostly more negative than the measured ones. This layer's mean shift is negative from the blank and positive from the stack with no layer, so the calculation doesn't show which way it moves a threshold.", "threshold_shift_of_all_cells_V": {"mean": -0.238, "standard_error": 0.08, "cells": 124, "mean_from_the_stack_with_no_layer": 0.026}, "r2SCAN": {"vacuum_step_hafnia_less_silica_eV": -1.073, "slab_gap_eV": 2.322, "highest_filled_state_shares": {"O": 0.95, "Si": 0.0, "Hf": 0.05, "Pa": 0.0, "Mo": 0.0}, "lowest_empty_state_shares": {"O": 0.39, "Si": 0.0, "Hf": 0.03, "Pa": 0.01, "Mo": 0.57}, "threshold_shift_V": -0.447, "largest_force_left_eV_per_angstrom": 0.113, "dopants": {"Mo": {"effective_coordination_number": 4.0, "oxygen_bond_angstrom": 1.78, "share_of_its_oxygens_on_Si": 0.25, "share_of_its_oxygens_on_Hf": 0.29}, "Pa": {"effective_coordination_number": 4.72, "oxygen_bond_angstrom": 2.131, "share_of_its_oxygens_on_Si": 0.1, "share_of_its_oxygens_on_Hf": 0.4}}, "Si_O_Si_bridges": 44, "oxygens_on_one_Si": 8, "O_O_bonds": 0}, "structure_from_the_learned_potentials": {"cell_angstrom": [10.5, 10.5, 31.0], "elements": "O Si O Si O O O Si O O Si Si O O Si Si O Si O Si O O O O O O Si O O Si Si O Si O O O O O O O O O Si O Si Si Si Si O O O O O O O O Si Si O O O O Si Si O O Si O O O O Si O O Hf O Hf O O O O O O O Hf Hf O Hf O O O O O O O O O O O Hf O Hf O O O Hf Hf O Hf O Hf O O O O Hf O O O O O Hf Hf Hf O Hf O Hf O O O O O Hf Hf O Hf Hf Hf O Hf O Hf O O O Pa O O O O O Mo Mo O O Mo O O O O O O O Mo O O Mo O O O O Pa O Mo", "tags": "1001101011100111000101100011100111001000000110010111100010001011001111101211211111111112221221112222222121112221222121212221111122212112222111221111111111111111111111111111111", "positions_angstrom": [[8.898, 1.731, 10.99], [8.084, 5.656, 6.8], [2.458, 1.23, 7.996], [2.384, 1.736, 11.257], [7.188, 3.668, 11.574], [4.621, 7.228, 5.705], [2.591, 2.831, 10.04], [8.967, 0.831, 7.384], [4.277, 6.222, 10.132], [5.822, 8.216, 10.642], [3.212, 3.929, 12.832], [7.81, 8.662, 7.001], [7.625, 8.585, 8.634], [8.449, 6.56, 10.95], [2.396, 6.873, 12.336], [6.615, 9.233, 9.727], [8.011, 5.58, 8.428], [2.859, 3.557, 5.967], [8.404, 7.239, 6.473], [7.692, 6.683, 12.38], [5.014, 1.647, 7.443], [7.832, 8.192, 12.926], [9.623, 5.6, 17.339], [6.356, 9.006, 6.369], [0.539, 3.223, 8.164], [4.599, 8.04, 8.168], [5.82, 2.77, 11.418], [9.394, 4.262, 10.25], [3.867, 7.532, 12.322], [5.016, 5.669, 6.119], [3.93, 6.607, 8.594], [7.328, 10.21, 10.761], [1.223, 7.396, 9.438], [2.459, 5.287, 12.387], [9.648, 1.973, 6.436], [4.716, 5.544, 7.697], [1.224, 0.821, 10.604], [10.43, 6.488, 9.152], [6.643, 5.344, 6.035], [5.637, 10.237, 8.958], [2.336, 6.854, 8.352], [2.965, 3.714, 7.578], [6.07, 1.26, 8.59], [5.928, 1.537, 12.449], [5.031, 7.023, 11.327], [10.417, 3.417, 6.646], [4.815, 8.59, 6.639], [8.283, 9.327, 13.979], [9.85, 0.458, 8.679], [9.81, 9.783, 11.081], [8.354, 0.209, 13.141], [2.109, 2.763, 12.499], [1.588, 7.266, 11.01], [3.967, 4.629, 5.372], [7.546, 1.38, 7.942], [0.984, 8.976, 9.244], [8.594, 0.246, 11.543], [3.644, 0.997, 6.854], [3.87, 9.921, 6.424], [9.304, 4.615, 6.415], [4.534, 3.662, 11.882], [1.226, 3.705, 5.663], [9.065, 5.75, 9.671], [8.743, 3.279, 11.347], [8.76, 9.914, 6.596], [3.258, 1.998, 5.607], [0.251, 10.279, 9.847], [1.663, 7.46, 13.687], [5.844, 2.258, 9.864], [8.351, 5.8, 13.584], [3.657, 4.138, 14.371], [2.073, 2.758, 8.531], [4.377, 4.8, 18.415], [3.226, 9.009, 23.806], [3.7, 4.634, 16.268], [6.156, 2.5, 19.771], [1.474, 7.895, 24.092], [8.504, 3.484, 15.47], [0.47, 7.693, 16.476], [8.527, 1.718, 21.778], [10.436, 1.484, 17.04], [2.717, 4.759, 20.79], [0.4, 1.888, 19.719], [0.947, 7.062, 19.163], [1.798, 8.942, 20.007], [3.394, 6.441, 21.5], [10.3, 5.042, 20.973], [10.225, 10.482, 25.194], [8.473, 4.079, 25.621], [4.972, 4.079, 25.628], [1.616, 7.517, 21.812], [8.476, 1.273, 25.57], [1.476, 9.333, 25.618], [4.958, 10.471, 21.813], [1.117, 4.383, 18.529], [1.611, 10.376, 21.529], [10.224, 9.009, 23.805], [8.473, 9.331, 25.62], [4.974, 6.522, 25.571], [3.226, 5.229, 25.197], [10.221, 1.232, 23.61], [3.226, 10.478, 25.197], [1.471, 6.523, 25.563], [8.372, 7.523, 22.019], [1.47, 1.275, 25.567], [10.186, 0.633, 21.196], [6.681, 6.459, 21.515], [6.267, 7.344, 19.798], [6.724, 10.48, 25.197], [3.227, 3.759, 23.806], [8.472, 2.644, 24.095], [10.284, 9.064, 20.666], [6.72, 3.76, 23.807], [3.226, 1.232, 23.615], [4.975, 9.33, 25.624], [10.138, 7.033, 21.248], [6.719, 6.483, 23.615], [1.348, 9.928, 18.348], [6.722, 9.011, 23.805], [1.493, 2.42, 22.034], [10.224, 6.481, 23.61], [8.473, 7.894, 24.094], [6.723, 5.228, 25.199], [5.104, 6.727, 18.159], [3.071, 2.334, 19.833], [6.571, 1.291, 21.315], [2.753, 2.944, 16.988], [1.097, 3.644, 20.524], [1.477, 4.081, 25.62], [3.225, 6.482, 23.613], [4.978, 1.273, 25.573], [5.031, 7.766, 21.967], [8.475, 6.52, 25.564], [3.258, 1.045, 21.502], [5.194, 9.137, 20.231], [10.225, 3.757, 23.805], [4.974, 7.892, 24.096], [1.476, 2.643, 24.093], [10.225, 5.229, 25.194], [5.747, 1.286, 15.0], [4.628, 3.658, 20.12], [4.825, 2.517, 21.955], [4.973, 2.642, 24.097], [6.723, 1.234, 23.613], [7.47, 4.824, 20.503], [3.457, 10.18, 19.83], [2.187, 1.232, 17.857], [7.455, 9.318, 15.333], [5.075, 5.218, 21.412], [6.926, 5.598, 17.882], [9.888, 9.113, 14.34], [3.56, 0.751, 11.801], [8.254, 5.202, 18.929], [9.324, 4.378, 14.29], [6.75, 10.262, 20.074], [9.04, 0.425, 19.342], [4.547, 0.712, 13.545], [5.3, 8.77, 17.896], [9.588, 3.417, 12.746], [4.146, 0.652, 17.246], [4.736, 9.586, 14.209], [1.924, 9.785, 15.511], [3.262, 1.398, 14.395], [3.554, 7.517, 19.732], [9.028, 1.639, 18.093], [4.824, 6.273, 16.289], [7.618, 1.164, 17.181], [0.803, 5.932, 17.773], [8.906, 6.735, 19.517], [2.183, 5.871, 16.605], [6.144, 6.241, 12.199], [0.334, 4.855, 14.894], [5.776, 10.259, 16.369], [8.841, 3.442, 18.621], [0.932, 8.5, 15.028]]}, "structure_after_r2SCAN": {"cell_angstrom": [10.5, 10.5, 31.0], "elements": "O Si O Si O O O Si O O Si Si O O Si Si O Si O Si O O O O O O Si O O Si Si O Si O O O O O O O O O Si O Si Si Si Si O O O O O O O O Si Si O O O O Si Si O O Si O O O O Si O O Hf O Hf O O O O O O O Hf Hf O Hf O O O O O O O O O O O Hf O Hf O O O Hf Hf O Hf O Hf O O O O Hf O O O O O Hf Hf Hf O Hf O Hf O O O O O Hf Hf O Hf Hf Hf O Hf O Hf O O O Pa O O O O O Mo Mo O O Mo O O O O O O O Mo O O Mo O O O O Pa O Mo", "tags": "1001101011100111000101100011100111001000000110010111100010001011001111101211211111111112221221112222222121112221222121212221111122212112222111221111111111111111111111111111111", "positions_angstrom": [[8.876, 1.708, 10.96], [8.084, 5.656, 6.8], [2.458, 1.23, 7.996], [2.414, 1.698, 11.234], [7.204, 3.672, 11.548], [4.621, 7.228, 5.705], [2.594, 2.815, 10.032], [8.967, 0.831, 7.384], [4.277, 6.204, 10.123], [5.848, 8.176, 10.616], [3.237, 3.896, 12.762], [7.81, 8.662, 7.001], [7.625, 8.585, 8.634], [8.465, 6.521, 10.94], [2.434, 6.859, 12.314], [6.614, 9.231, 9.725], [8.011, 5.58, 8.428], [2.859, 3.557, 5.967], [8.404, 7.239, 6.473], [7.699, 6.642, 12.36], [5.014, 1.647, 7.443], [7.808, 8.17, 12.852], [9.7, 5.392, 17.19], [6.356, 9.006, 6.369], [0.539, 3.223, 8.164], [4.599, 8.04, 8.168], [5.832, 2.777, 11.4], [9.408, 4.231, 10.208], [3.902, 7.518, 12.302], [5.016, 5.669, 6.119], [3.93, 6.607, 8.594], [7.303, 10.2, 10.784], [1.224, 7.396, 9.435], [2.481, 5.275, 12.4], [9.648, 1.973, 6.436], [4.716, 5.544, 7.697], [1.234, 0.791, 10.609], [10.43, 6.488, 9.152], [6.643, 5.344, 6.035], [5.637, 10.237, 8.958], [2.336, 6.854, 8.352], [2.965, 3.714, 7.578], [6.07, 1.26, 8.59], [5.931, 1.582, 12.475], [5.056, 6.992, 11.309], [10.417, 3.417, 6.646], [4.815, 8.59, 6.639], [8.316, 9.257, 13.92], [9.85, 0.458, 8.679], [9.799, 9.767, 11.061], [8.395, 0.172, 13.14], [2.127, 2.734, 12.463], [1.605, 7.25, 11.002], [3.967, 4.629, 5.372], [7.546, 1.38, 7.942], [0.984, 8.976, 9.244], [8.589, 0.23, 11.534], [3.644, 0.997, 6.854], [3.87, 9.921, 6.424], [9.304, 4.615, 6.415], [4.535, 3.68, 11.778], [1.226, 3.705, 5.663], [9.077, 5.729, 9.659], [8.749, 3.259, 11.309], [8.76, 9.914, 6.596], [3.258, 1.998, 5.607], [0.248, 10.274, 9.842], [1.731, 7.466, 13.665], [5.859, 2.251, 9.858], [8.394, 5.789, 13.562], [3.741, 3.98, 14.28], [2.073, 2.758, 8.531], [4.486, 4.549, 18.284], [3.291, 8.645, 23.641], [3.804, 4.392, 16.189], [6.226, 2.198, 19.614], [1.539, 7.531, 23.926], [8.502, 3.437, 15.412], [0.593, 7.518, 16.404], [8.605, 1.431, 21.628], [10.453, 1.197, 16.864], [2.787, 4.44, 20.65], [0.468, 1.618, 19.506], [1.03, 6.789, 19.027], [1.882, 8.652, 19.843], [3.464, 6.135, 21.331], [10.375, 4.762, 20.79], [10.29, 10.118, 25.029], [8.538, 3.716, 25.455], [5.037, 3.715, 25.463], [1.696, 7.206, 21.651], [8.541, 0.91, 25.404], [1.541, 8.97, 25.453], [5.03, 10.165, 21.659], [1.193, 4.123, 18.376], [1.694, 10.064, 21.376], [10.288, 8.646, 23.64], [8.538, 8.968, 25.455], [5.039, 6.158, 25.406], [3.29, 4.865, 25.031], [10.286, 0.868, 23.445], [3.291, 10.115, 25.032], [1.536, 6.159, 25.398], [8.44, 7.196, 21.859], [1.535, 0.911, 25.402], [10.287, 0.356, 21.051], [6.753, 6.144, 21.351], [6.361, 7.071, 19.656], [6.789, 10.116, 25.032], [3.292, 3.396, 23.64], [8.537, 2.28, 23.929], [10.36, 8.781, 20.525], [6.785, 3.396, 23.642], [3.291, 0.869, 23.449], [5.04, 8.966, 25.459], [10.206, 6.757, 21.08], [6.784, 6.119, 23.45], [1.394, 9.675, 18.223], [6.787, 8.647, 23.639], [1.498, 2.073, 21.846], [10.289, 6.118, 23.445], [8.538, 7.531, 23.929], [6.788, 4.864, 25.033], [5.224, 6.493, 18.004], [3.131, 2.032, 19.658], [6.647, 0.995, 21.161], [2.835, 2.685, 16.86], [1.157, 3.361, 20.361], [1.542, 3.717, 25.455], [3.29, 6.119, 23.448], [5.042, 0.909, 25.408], [5.099, 7.44, 21.807], [8.54, 6.157, 25.399], [3.331, 0.734, 21.332], [5.28, 8.849, 20.083], [10.29, 3.394, 23.64], [5.039, 7.528, 23.93], [1.541, 2.28, 23.928], [10.29, 4.865, 25.028], [5.71, 1.232, 15.005], [4.69, 3.357, 19.959], [4.88, 2.205, 21.786], [5.038, 2.278, 23.932], [6.788, 0.87, 23.448], [7.555, 4.526, 20.341], [3.533, 9.885, 19.681], [2.2, 0.981, 17.695], [7.506, 9.213, 15.281], [5.148, 4.913, 21.224], [7.024, 5.339, 17.719], [9.891, 8.956, 14.291], [3.606, 0.732, 11.762], [8.341, 4.947, 18.783], [9.339, 4.331, 14.248], [6.844, 9.966, 19.945], [9.11, 0.136, 19.21], [4.563, 0.684, 13.541], [5.415, 8.534, 17.755], [9.604, 3.385, 12.697], [4.099, 0.289, 17.067], [4.797, 9.545, 14.21], [1.846, 9.802, 15.515], [3.198, 1.271, 14.325], [3.64, 7.227, 19.569], [9.106, 1.38, 17.99], [4.934, 6.022, 16.144], [7.647, 0.96, 17.115], [0.886, 5.67, 17.622], [8.976, 6.49, 19.368], [2.294, 5.65, 16.489], [6.156, 6.191, 12.177], [0.37, 4.748, 14.841], [5.841, 10.106, 16.294], [8.956, 3.19, 18.474], [0.958, 8.446, 15.006]]}, "run_times": ["melt and quench of 2 cells with the learned potential PET-MAD, 64 runs (175 atoms): 2,319 to 5,600 s each on 4 vCPUs (AMD EPYC, Intel Xeon).", "r²SCAN relaxation, 127 runs (175 atoms): 278 to 2,631 s each on 16 vCPUs (AMD EPYC, Intel Xeon).", "HSE06 single point, 4 runs (175 atoms): 526 to 1,227 s each on 16 vCPUs (AMD EPYC, Intel Xeon)."]}